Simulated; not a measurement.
{"formula": "Y2TeSe2", "space_group": "Immm", "property": "point defect", "of": {"defect": "Se on Te's site"}, "method": {"name": "r²SCAN+rVV10 supercell at one k-point, searched from several starting structures in PBEsol, corrected for its size, and set against HSE06's band edges", "program": "VASP 6.6.1, with our DFT code for the band edges and the permittivity, and pydefect 0.10.1 for the correction", "known_error": "This sort of defect wasn't checked systematically, but donors' levels deeper than 0.1 eV were 0.4 eV from measured ones on average, and anion vacancies' 0.6 eV, and localised holes were up to 0.8 eV too deep; formation energies were 0.5 eV off for Schottky and Frenkel pairs, nearly all in halides, and a like calculation of neutral oxygen vacancies was 0.8 eV off."}, "notes": ["Charges from +2 to −2 were calculated, in a supercell of 50 atoms whose images lie 12.0 Å apart. There, at one mean-value k-point, away from Γ, VASP relaxed 16 defect structures with PBEsol, and then, with r²SCAN+rVV10, the best at each charge that the defect held. A relaxation stops, often at its first step in the second functional, once it is predicted to gain under 4 meV more in the first or 8 meV in the second, and that gain is counted. One that runs out of steps may have up to 50 meV left. The size correction (after Kumagai and Oba) uses a static permittivity of 11.9 to 16.4 by axis.", "The remaining notes are on the crystal's structure and ground state.", "The gap in r²SCAN+rVV10 is typically 20 to 30% too narrow, by our tests.", "With spin–orbit coupling a gap in r²SCAN+rVV10 is usually too narrow, so it needn't be nearer the real one than the gap without."], "caution": "Some of these results are doubtful; see the notes after them.", "structure": {"cell": {"a": 4.225, "b": 5.631, "c": 13.301}, "sites": [["Y", "4i", 0, 0, 0.1658], ["Te", "2b", 0, 0.5, 0.5], ["Se", "4j", 0.5, 0, 0.3096]], "relaxed_in": "r²SCAN+rVV10", "starting_structure": "a calculated one, made by putting other elements into a structure from the Materials Project or the Crystallography Open Database and relaxing it with the learned potential PET-OMat"}, "values": {"host_band_gap_eV": 2.14, "stable_charges": [1, 0], "transition_levels": [{"charges": "+1/0", "above_valence_band_eV": 0.04, "below_conduction_band_eV": 2.1, "kind": "hole localised at the defect"}], "formation_energy_with_fermi_level_at_valence_band_top_eV": {"+1": 0.16, "0": 0.2}, "formation_energy_with_fermi_level_in_mid_gap_eV": 0.2, "growth_for_these_energies": {"favours_the_defect": "most", "chemical_potentials_from_elements_at_0_K_eV": {"Se": -0.92, "Te": -0.08}, "in_equilibrium_with": ["the phases into which the crystal would decompose, in its place", "solid Y₂Se₃ from the Materials Project", "solid Y₂Te₃ from the Materials Project"]}, "unpaired_electrons": {"+1": 1, "0": 0}}, "ground_state": {"method": "r²SCAN+rVV10", "program": "our DFT code", "energy_above_hull_meV_per_atom": 14, "magnetic_order": "none"}, "notes_on_the_results": {"notes": ["Aligned by the mean electrostatic potential, HSE06's valence-band top lies 0.25 eV below r²SCAN+rVV10's, and its conduction-band bottom 0.15 eV above r²SCAN+rVV10's, whose gap is 1.74 eV with the supercell's settings. These values leave out spin–orbit coupling, which narrows the ground state's gap by 0.15 eV. Unless it is said below, a deep level stays put while those edges move, so its depth changes by that edge's shift.", "At the level (+1/0) the hole is localised on a single Te (one with 4 Y neighbours). Its energy is taken from the orbital that it empties, in the distorted cell with that orbital filled, since r²SCAN would spread it out, and moves with the valence-band top from r²SCAN to HSE06.", "At a charge of 0, it has 4 Y at 2.93 Å, where Te had 4 Y at 3.05 Å. At a charge of +1 the defect has the localised hole. 67% of its orbital is on one Te. The Te's 4 bonds to Y, of 3.06 Å, lengthen by 0.12 Å.", "These energies put the crystal 14 meV per atom above its competing phases of other formulas, which is within the functional's error, so it is taken as level with them, which narrows the chemical potentials' range or fixes them.", "These further numbers aren't settled. The distortion that traps the hole costs 0.36 eV, so that its light would peak at 1.74 eV.", "The level (+1/0) lies so near the valence-band top that the charge +1 may not be stable. An electron that might trap itself beside it wasn't sought. Only the nearest neighbours are listed, so longer bonds may be left out."]}, "run_times": {"this_property": ["Our DFT code, r²SCAN single point, 2 runs (5 atoms): 6 s (64 k-points) and 6 s (240 k-points) on 4 vCPUs.", "Our DFT code, r²SCAN single point with band energies, 2 runs (5 atoms, 64 k-points): 5 s (bands at 9 k-points) and 10 s (bands at 78 k-points) on 4 vCPUs.", "Our DFT code, HSE06 single point with band energies (5 atoms, 72 k-points, bands at 5 k-points): 83 s on 16 vCPUs (Intel Xeon).", "Our DFT code, r²SCAN single point with band energies (5 atoms, 135 k-points, bands at 4 k-points): 10 s on 4 vCPUs (Intel Xeon).", "Our DFT code, r²SCAN DFPT Γ-point phonons, permittivity and Born charges with their ground state (5 atoms, 96 k-points, further k-points of its own for the field's response): 27 s on 16 vCPUs (Intel Xeon).", "pydefect, finite-size charge corrections, 21 runs: 2 to 4 s each on 4 vCPUs (AMD EPYC), summing to 56 s.", "Its runs, timed or not, include those on the perfect crystal, and any on an element, but not those behind its hull of competing phases."]}}